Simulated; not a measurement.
{"formula": "Fe5Co4", "space_group": "I4/mmm", "property": "plasma frequency and Fermi velocity", "method": {"name": "r²SCAN", "program": "The DFT code and BoltzTraP2 26.3.1", "known_error": "In our tests on 28 metals, its plasma frequencies missed the measured ones by 13% in the median and were mostly too high, most of all in the magnets Fe and FeSn, at 1.7 and 2.6 times the measured."}, "notes": ["BoltzTraP2 interpolated the bands from 1311 irreducible k-points. The sums over the Fermi surface are at 300 K, without spin–orbit coupling. The plasma frequency is Drude's, unscreened. All electrons are taken to have one mean free path λ, which isn't calculated. Correlations that make electrons heavier are left out.", "These are the figures of the magnetic order that is given, and can change much with that order.", "The remaining notes are on the crystal's structure and ground state.", "r²SCAN puts the magnetic metals Cr, Fe and Co too low in energy beside many of their compounds, so one that has been made can seem unstable, most of all where that element is among its competing phases.", "r²SCAN can give a metal moments that are too large, or that the real one lacks, and can choose the wrong order."], "values": {"plasma_frequency_eV": 6.7, "rms_fermi_velocity_1e5_m_per_s": 6.73, "resistivity_times_mean_free_path_1e-16_ohm_m2": 9.34, "lowest_plasma_frequency_eV": 6.67, "highest_plasma_frequency_eV": 6.75, "resistivity_times_mean_free_path_along_best_axis_1e-16_ohm_m2": 8.42, "resistivity_times_mean_free_path_along_worst_axis_1e-16_ohm_m2": 9.88, "spin_polarisation_of_current_percent": 73}, "structure": {"cell": {"a": 8.523, "c": 2.825}, "sites": [["Fe", "2a", 0, 0, 0], ["Fe", "8i", 0.3302, 0, 0], ["Co", "8h", 0.3333, 0.3333, 0]], "relaxed_in": "r²SCAN", "starting_structure": "a calculated one from the Alexandria database"}, "ground_state": {"method": "r²SCAN", "program": "dft", "energy_above_hull_meV_per_atom": 53, "magnetic_order": "ferromagnetic"}, "notes_on_the_results": {"notes": ["The plasma frequency is 6.67 eV in the ab plane and 6.75 along c, with a root mean square of 6.70.", "The resistivity times λ is 9.88 × 10⁻¹⁶ Ω m² in the ab plane and 8.42 along c, with a harmonic mean of 9.34.", "The mean plasma frequency is 6.23 eV for the majority spin and 2.46 eV for the minority spin, which add in squares. In these sums the two spins have 0.13 and 0.30 states per eV and atom, with root-mean-square velocities of 11.2 and 2.98 × 10⁵ m/s. With one relaxation time, the current's spin polarisation is 73%, in favour of the majority spin."]}, "run_times": {"this_property": ["r²SCAN single point with band energies, 11 runs (9 atoms, 768 k-points, spin-polarised): from 16 s (bands at 96 k-points) to 28 s (bands at 328 k-points) on 16 vCPUs (AMD EPYC), summing to 4.0 min.", "BoltzTraP2, band interpolation and Boltzmann transport, 4 runs (9 atoms): from 26 s (15 bands, 210 irreducible k-points) to 45 s (17 bands, 1,311 irreducible k-points) on 4 vCPUs (AMD EPYC), summing to 2.2 min.", "Together these used 74 vCPU-minutes."]}}